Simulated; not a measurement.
{"step": "PO* → O* + P*", "face": "Ru(10-15)", "about": "Part of a survey of atoms and small clusters of C, B, Si and P, some with N or O, which a precursor or co-reactant might leave in the thermal atomic layer deposition of Ru on itself. The slab was cut from the crystal at rev-vdW-DF2's lattice (a = 2.711, c = 4.276 Å), and is 7.2 Å thick, with its lowest 50% of atoms held. It has narrow (0001) terraces, between steps of both close-packed sorts. In rev-vdW-DF2's tests of this slab with Cl, CO and an adatom, a finer k-mesh than the energies' moved an energy of adsorption by up to 0.01 eV (0.6%), a wider cell (where the site was the same) by 0.01 eV (0.6%), and more held layers by 0.13 eV (7.0%), where the percentages are of those energies' mean size.", "method": "Plane-wave PAW DFT in our DFT code. rev-vdW-DF2 made the structures and vibrations, from starts that learned potentials proposed, and r²SCAN+rVV10, optB88-vdW and RPBE are single points on those structures. optB88-vdW is close kin to rev-vdW-DF2, so their agreement shows little, and RPBE has no dispersion, so it binds large fragments too weakly. A star marks what is adsorbed. Each fragment is alone in its cell on a clean face, where a film that grows is crowded and rough. Energies are electronic, with no zero-point energy unless they say so. The slab is Ru80, with its lowest 40 atoms held, in a cell of 1.35 nm² by 22.5 Å, with a dipole correction. Its k-mesh is 2×2 shifted for structures and 3×3 for energies, which are extrapolated from a Gaussian smearing of 0.2 eV. Each energy had a search for lower electronic states. rev-vdW-DF2's also tested for a magnet, and the other methods have spin only where it found one. Wavenumbers are with the slab held still, so by the reduced mass the stretch of a bond to one of its atoms is too low, by up to about half where that atom is much the lighter. Reactants and products are each at their lowest found, and apart, from runs that aren't among those timed here. Atoms count as bonded within 1.22 times the sum of their covalent radii plus 0.1 Å, and hollows of different stacking aren't told apart.", "search": "The learned potential PET-MAD began 18 scans and 40 guesses with the bonds half made, and refined the lowest, which it also tried at 24 other places. Another learned potential climbed from 32 copies of the lowest tops. DFT tried 1 of the lowest paths, and a lower one may exist. Moves between sites and conformers are taken to be faster than the step. One calculator jumped between all these structures, which is the likely cause of any warning on its trajectory's energy.", "known_errors": ["Against 15 barriers of small molecules on Ru, Rh, Ir and NiAl, derived from measurements (three are those of functionals that match molecular beams, one of them RPBE), the mean absolute error was 0.41 eV (46% of the mean size) in rev-vdW-DF2, 0.50 (55%) in r²SCAN+rVV10, 0.35 (39%) in optB88-vdW and 0.16 (18%) in RPBE. On average rev-vdW-DF2 put the 7 from the gas 0.56 eV (77%) too low, the 5 splittings on the surface 0.29 eV (31%) too low and the 3 recombinations 0.28 eV (22%) too high. In rev-vdW-DF2, 29 differences between them of over 0.2 eV (0.87 on average) were 58% off, and 86% had the right sign. So rev-vdW-DF2 missed our pass mark (0.2 eV and 25%, with differences under 50% off and 85% right in sign). RPBE met it. Trends between faces are barely tested. No measured case had a halogen, a precursor or a large ligand, or was on Mo or a silicide.", "No measured case had B, Si, P, a bare cluster or a C–C scission, and the error in an energy of formation grows with each atom.", "A random 162 steps were searched again on PET-MAD alone, about three times as hard and from another seed. In rev-vdW-DF2 its top was over 0.1 eV lower (about 14% of a typical barrier) in 24, and that much higher in 11. Only 10 of the lower ones were converged saddles that lead to the products, and those were at most 0.5 eV lower.", "As a test of the program alone, VASP made r²SCAN+rVV10 single points on the same structures for 1099 steps of smaller fragments without spin. Its barriers differed from our DFT code's by a mean 0.004 eV (0.6% of their mean size), and by at most 0.03."], "outcome": "The top is a saddle that was converged on DFT's forces, with a negative curvature along its mode. DFT relaxations from its two sides gave the structures before and after it. Those could stop at 0.05 eV/Å, so either may be a shelf and no true minimum.", "top_above_the_reactants_eV": {"rev-vdW-DF2": 0.49, "r²SCAN+rVV10": 0.62, "optB88-vdW": 0.48, "RPBE": 0.61, "range": "0.14 eV, 25% of their mean size (0.14 eV without RPBE)"}, "reaction_energy_eV": {"rev-vdW-DF2": -0.97, "r²SCAN+rVV10": -0.98, "optB88-vdW": -0.95, "RPBE": -0.93, "range": "0.05 eV, 5% of their mean size (0.03 eV without RPBE)", "signs": "agree"}, "rates": {"about": "By transition-state theory, at kT/h over the highest in free energy of the top and the two sides, with no tunnelling, diffusion or count of equivalent paths. Where two fragments meet, a constant is per site, and is to be multiplied by both coverages. The adsorbate's atoms vibrate harmonically on a rigid slab, with imaginary modes and those under 50 cm⁻¹ raised to that, which understates the entropy of what is loosely bound.", "°C": [200, 300, 400], "forward": {"rev-vdW-DF2_zero_point_change_to_the_top_eV": -0.03, "rev-vdW-DF2_prefactor_over_the_top_at_300_°C_per_s": "4.0e+12", "log10_rate_constant_per_s": {"rev-vdW-DF2": [7.6, 8.5, 9.2], "r²SCAN+rVV10": [6.3, 7.4, 8.2], "optB88-vdW": [7.8, 8.6, 9.2], "RPBE": [6.4, 7.5, 8.3], "range": [1.5, 1.2, 1.0], "range_without_RPBE": [1.5, 1.2, 1.0]}}, "backward": {"rev-vdW-DF2_zero_point_change_to_the_top_eV": -0.02, "rev-vdW-DF2_prefactor_over_the_top_at_300_°C_per_s": "4.3e+12", "log10_rate_constant_per_s": {"rev-vdW-DF2": [-2.7, 0.0, 1.9], "r²SCAN+rVV10": [-4.3, -1.3, 0.8], "optB88-vdW": [-2.4, 0.2, 2.1], "RPBE": [-3.7, -0.8, 1.2], "range": [1.9, 1.5, 1.3], "range_without_RPBE": [1.9, 1.5, 1.3]}}}, "in_rev-vdW-DF2": {"apart": {"PO*": "O to 1 Ru; P to 5 Ru", "O*": "O to 2 Ru", "P*": "P to 5 Ru"}, "along_the_path": {"before": {"eV_against_the_top_on_the_structures_mesh": -0.46, "parting_O1–P2_Å": 1.63, "bonded": "O to 2 Ru; P to 5 Ru"}, "top": {"eV_against_the_top_on_the_structures_mesh": 0.0, "parting_O1–P2_Å": 2.25, "bonded": "O to 2 Ru; P to 3 Ru"}, "after": {"eV_against_the_top_on_the_structures_mesh": -0.94, "parting_O1–P2_Å": 3.39, "bonded": "O to 3 Ru; P to 5 Ru"}}, "at_the_top": {"bonds_to_the_slab_Å": {"O1–Ru(s)": [1.96, 1.96], "P2–Ru(s)": [2.28, 2.33, 2.33]}, "bader_charge_e": -0.77, "bader_charges_e": {"O1": -0.85, "P2": 0.08}, "work_function_eV": {"clean": 4.87, "with_it": 5.04}, "d_band_centre_of_the_bonded_atoms_when_clean_eV": -1.45, "largest_move_of_a_slab_atom_Å": 0.15, "wavenumbers_cm-1": "197i 212 247 303 317 478", "structure_Å": "O1 0.00 0.00 1.20; P2 -2.09 -0.23 0.38; Ru(s) 0.42 1.44 -0.06; Ru(s) 0.72 -1.32 -0.06; Ru(s) -1.87 1.21 -1.44; Ru(s) -1.57 -1.59 -1.44; Ru(s) -4.10 -0.44 -0.67"}}, "run_times": ["a search for a fragment's poses with the learned potential PET-MAD (82 atoms): 157 s on 16 vCPUs (AMD EPYC).", "a search for a step's saddles with the learned potential PET-MAD (82 atoms): 1,426 s on 16 vCPUs (Intel Xeon).", "rev-vdW-DF2 search for a saddle and its ends in our DFT code, with the learned potential PET-MAD choosing the steps (82 atoms): 1,546 s on 16 vCPUs (Intel Xeon).", "rev-vdW-DF2 relaxation of a slab in our DFT code (80 atoms): 45 s on 16 vCPUs (AMD EPYC).", "rev-vdW-DF2 single point on a slab in our DFT code, with a search for lower electronic states, 3 runs (80 to 82 atoms): 29 to 808 s each on 16 vCPUs (AMD EPYC, Intel Xeon).", "r²SCAN+rVV10 single point on a slab in our DFT code, with a search for lower electronic states, 2 runs (80 to 82 atoms): 156 to 588 s each on 16 vCPUs (AMD EPYC, Intel Xeon).", "optB88-vdW single point on a slab in our DFT code, with a search for lower electronic states, 2 runs (80 to 82 atoms): 54 to 155 s each on 16 vCPUs (AMD EPYC, Intel Xeon).", "RPBE single point on a slab in our DFT code, with a search for lower electronic states, 2 runs (80 to 82 atoms): 37 to 57 s each on 16 vCPUs (AMD EPYC).", "searches for saddles and their ends with a learned potential, and not DFT (82 atoms): 15 s on one shared H100.", "rev-vdW-DF2 force constants of an adsorbate by finite differences in our DFT code (82 atoms): 310 s on 16 vCPUs (AMD EPYC)."]}